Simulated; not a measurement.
{"formula": "Pd2VSe6", "space_group": "C2/m", "property": "electric field gradients and quadrupole couplings", "method": {"name": "r²SCAN+rVV10", "program": "dft", "known_error": "In our tests on 74 crystals, none a known magnet or with a U, 83 quadrupole couplings lay typically 10% from the measured ones, but small ones can be far off, and in four salts with nearly degenerate d orbitals Fe's Mössbauer splittings were mostly 1.6 to 3 times too large."}, "notes": ["The gradients are for atoms at rest. Vzz is the tensor's principal value of largest size. A coupling is the size of eQVzz/h, for the isotope's tabulated quadrupole moment Q (Stone, IAEA, INDC(NDS)-0833, 2021). A site's number counts its element's sites in the structure's order.", "The gradients are those of the magnetic state, whose order, uneven filling of the orbitals or slight distortion can give a site a gradient or an asymmetry that the structure's symmetry forbids. Where it makes a site's atoms differ, the largest is given. An NQR line leaves out the hyperfine field of that order, which would split it.", "The remaining notes are on the crystal's structure and ground state.", "Without a U, r²SCAN+rVV10 can turn an insulating sulfide or selenide with moments into a metal, as r²SCAN did GaV₄S₈ in our tests, though most such metals had no gap in HSE06 either.", "r²SCAN+rVV10 can give a metal moments that are too large, or that the real one lacks, and can choose the wrong order."], "caution": "Some of these results are doubtful; see the notes after them.", "structure": {"cell": {"a": 12.4, "b": 3.643, "c": 8.234, "beta": 98.16}, "sites": [["Pd", "4i", 0.332, 0, 0.6713], ["V", "2a", 0, 0, 0], ["Se", "4i", 0.1395, 0, 0.5265], ["Se", "4i", 0.1975, 0, 0.1289], ["Se", "4i", 0.4703, 0, 0.2014]], "relaxed_in": "r²SCAN+rVV10", "starting_structure": "a calculated one from the Alexandria database"}, "values": {"sites": {"Pd": {"Vzz_1e21_V_per_m2": null}, "V": {"Vzz_1e21_V_per_m2": -5.55, "asymmetry": 0.03, "Vzz_axis": "towards a neighbouring Se", "isotope": "51V", "quadrupole_coupling_size_MHz": 6.98, "highest_NQR_line_MHz": 1.5}, "Se1": {"Vzz_1e21_V_per_m2": 3.49, "asymmetry": 0.16}, "Se2": {"Vzz_1e21_V_per_m2": -24.8, "asymmetry": 0.31}, "Se3": {"Vzz_1e21_V_per_m2": 20.8, "asymmetry": 0.22}}}, "ground_state": {"method": "r²SCAN+rVV10", "program": "dft", "energy_above_hull_meV_per_atom": 41, "magnetic_order": "ferromagnetic", "kind_of_order_is_decided_in_this_method": false}, "notes_on_the_results": {"notes": ["In 10²¹ V/m², Vzz comes out as −1.93 (asymmetry 0.83) at Pd. That isn't given as a value, since it's what is left of large parts that cancel, on which our codes have disagreed.", "By Löwdin's projections, V's d orbitals hold 3.68 electrons, and dxy + dx²−y² − (dxz + dyz)/2 − dz² is −0.35, with z along the axis of Vzz. These counts move charge from anions to cations, so they compare only between sites with like neighbours, and to about 0.03 electron. A positive imbalance makes Vzz more positive, but uneven p orbitals, which aren't counted, often outweigh it.", "At Se1, Se2 and Se3, a coarser mesh of k-points may change the gradient by up to a quarter, or by 0.04 × 10²¹ V/m² where it is small.", "Where the asymmetry is near 1, Vzz's sign and axis say little.", "The remaining notes are on the crystal's structure and ground state.", "The magnetic order is undecided, since the lowest states are too close to rank with confidence."]}, "run_times": {"this_property": ["r²SCAN+rVV10 single point with electric field gradients, 2 runs (9 atoms, spin-polarised): 2.0 min (2,400 k-points) and 2.8 min (1,152 k-points) on 16 vCPUs.", "r²SCAN+rVV10 single point (9 atoms, 480 k-points, spin-polarised): 39 s on 16 vCPUs (AMD EPYC).", "Together these used 87 vCPU-minutes."]}}